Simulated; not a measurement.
{"formula": "Ba3Ag2Si2", "space_group": "C2/m", "property": "plasma frequency and Fermi velocity", "method": {"name": "r²SCAN", "program": "The DFT code and BoltzTraP2 26.3.1", "known_error": "In our tests on 28 metals, its plasma frequencies missed the measured ones by 13% in the median and were mostly too high, most of all in the magnets Fe and FeSn, at 1.7 and 2.6 times the measured."}, "notes": ["BoltzTraP2 interpolated the bands from 262 irreducible k-points. The sums over the Fermi surface are at 300 K, without spin–orbit coupling. The plasma frequency is Drude's, unscreened. All electrons are taken to have one mean free path λ, which isn't calculated. Correlations that make electrons heavier are left out."], "values": {"plasma_frequency_eV": 2.35, "rms_fermi_velocity_1e5_m_per_s": 3.14, "resistivity_times_mean_free_path_1e-16_ohm_m2": 30.3, "lowest_plasma_frequency_eV": 1.2, "highest_plasma_frequency_eV": 2.81, "resistivity_times_mean_free_path_along_best_axis_1e-16_ohm_m2": 22.4, "resistivity_times_mean_free_path_along_worst_axis_1e-16_ohm_m2": 97.0}, "structure": {"cell": {"a": 11.908, "b": 4.973, "c": 7.919, "beta": 110.02}, "sites": [["Ba", "2a", 0, 0, 0], ["Ba", "4i", 0.1784, 0, 0.6287], ["Ag", "4i", 0.3148, 0, 0.0831], ["Si", "4i", 0.4825, 0, 0.641]], "relaxed_in": "r²SCAN", "starting_structure": "a calculated one from the Alexandria database"}, "ground_state": {"method": "r²SCAN", "program": "dft", "energy_above_hull_meV_per_atom": 64, "magnetic_order": "none"}, "notes_on_the_results": {"notes": ["The plasma frequency is 2.81 eV along b, 2.68 at 24° from the normal to the ab plane and 1.20 at 2° from [10−1], with a root mean square of 2.35. On their own k-mesh, these sums have 0.67 states per eV and atom at the Fermi level.", "The resistivity times λ is 22.4 × 10⁻¹⁶ Ω m² along b, 22.7 at 24° from the normal to the ab plane and 97.0 at 3° from [10−1], with a harmonic mean of 30.3."]}, "run_times": {"this_property": ["r²SCAN single point with band energies, 3 runs (7 atoms, 240 k-points): from 8 s (bands at 109 k-points) to 15 s (bands at 262 k-points) on 16 vCPUs, summing to 31 s.", "BoltzTraP2, band interpolation and Boltzmann transport, 2 runs (7 atoms, 3 bands): 2 s (109 irreducible k-points) and 2 s (262 irreducible k-points) on 4 vCPUs (AMD EPYC).", "Together these used 8.5 vCPU-minutes."]}}